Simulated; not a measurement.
{"formula": "C12H19NNiSi", "space_group": "P-1", "property": "refractive index and optical absorption", "method": {"name": "r²SCAN+rVV10 by independent particles, moved to HSE06's gap, without excitons, local fields, phonons or spin–orbit coupling", "program": "dft", "known_error": "In our tests on three crystals of molecules or rare-gas atoms the refractive index was 6 to 9% too high, partly because their relaxed cells are denser than the measured ones."}, "notes": ["The onsets rest on HSE06's gap, which is too narrow in such crystals, and leave out excitons, which lower a real edge and so take back much of that error, or reverse it. In our two tests, that gap lay 0.3 and 0.4 eV above the measured edge of absorption.", "Coordinates of k are in the reciprocal axes of the conventional cell.", "The remaining notes are on the crystal's structure and ground state.", "In a crystal of molecules, the gap in r²SCAN+rVV10 was typically 35 to 45% narrower than by G₀W₀ in our tests."], "values": {"refractive_index_at_long_wavelengths": 1.77, "electronic_permittivity": 3.13, "refractive_index_at_589_nm": 1.82, "refractive_index_at_589_nm_by_polarisation": {"at 41° from a": 1.69, "nearly perpendicular to the ac plane": 1.78, "at 41° from c": 1.96}, "birefringence_at_long_wavelengths": 0.22, "birefringence_at_589_nm": 0.269, "abbe_number": 21, "onset_of_direct_absorption_at_1_per_μm_eV": 3.96, "onset_above_band_gap_eV": 0.19, "onset_of_direct_absorption_at_10_per_μm_eV": 4.39, "direct_absorption_at_589_nm_per_μm": 0, "efficiency_of_an_ideal_solar_cell_0.5_μm_thick_by_direct_absorption_percent": 0.1}, "structure": {"cell": {"a": 6.622, "b": 8.465, "c": 11.24, "alpha": 99.29, "beta": 91.02, "gamma": 93.64}, "sites": [["N", "2i", 0.2469, 0.2256, 0.2478], ["H", "2i", 0.0031, 0.0752, 0.8853], ["H", "2i", 0.0444, 0.5251, 0.405], ["H", "2i", 0.0521, 0.1762, 0.4439], ["H", "2i", 0.0724, 0.9904, 0.3471], ["H", "2i", 0.124, 0.7208, 0.3803], ["H", "2i", 0.2127, 0.0332, 0.4857], ["H", "2i", 0.2379, 0.2218, 0.7093], ["H", "2i", 0.2704, 0.5575, 0.3284], ["H", "2i", 0.2921, 0.9997, 0.9698], ["H", "2i", 0.3307, 0.5015, 0.0137], ["H", "2i", 0.3458, 0.386, 0.4702], ["H", "2i", 0.3779, 0.4085, 0.7246], ["H", "2i", 0.3531, 0.3081, 0.8499], ["H", "2i", 0.3996, 0.9357, 0.2346], ["H", "2i", 0.3972, 0.9138, 0.7465], ["H", "2i", 0.4626, 0.018, 0.6265], ["H", "2i", 0.432, 0.6494, 0.6138], ["H", "2i", 0.4857, 0.7538, 0.4924], ["H", "2i", 0.5027, 0.7389, 0.906], ["Ni", "2i", 0.0708, 0.6881, 0.9066], ["Si", "2i", 0.0314, 0.4362, 0.8075], ["C", "2i", 0.1066, 0.8436, 0.0759], ["C", "2i", 0.113, 0.261, 0.1881], ["C", "2i", 0.1187, 0.6819, 0.0935], ["C", "2i", 0.116, 0.5937, 0.3407], ["C", "2i", 0.1555, 0.0851, 0.41], ["C", "2i", 0.2638, 0.8842, -0.0022], ["C", "2i", 0.2812, 0.6216, 0.0196], ["C", "2i", 0.2732, 0.3351, 0.7705], ["C", "2i", 0.3317, 0.1594, 0.3471], ["C", "2i", 0.3748, 0.7478, 0.9644], ["C", "2i", 0.4466, 0.2948, 0.4331], ["C", "2i", 0.4767, 0.0327, 0.2981]], "relaxed_in": "r²SCAN+rVV10", "starting_structure": "a measured one from the Crystallography Open Database"}, "ground_state": {"method": "r²SCAN+rVV10", "program": "dft", "energy_above_hull_meV_per_atom": 194, "magnetic_order": "none"}, "notes_on_the_results": {"notes": ["Every transition is moved up by 1.08 eV, which makes the least direct gap 3.82 eV, as in HSE06. The band gap in HSE06 is 3.77 eV, and without phonons nothing is absorbed between the two.", "The transition across r²SCAN+rVV10's least direct gap, at the zone-boundary point k = (0.5, −0.5, 0.5), is forbidden or nearly so: its Kane energy 2|p|²/m is under 0.01 eV. The first transition at that point whose mean Kane energy is 1 eV or more lies 0.59 eV higher.", "Some polarisation reaches 1 per μm at 3.95 eV, and at 4.54 eV all of them do, a spread of 0.59 eV. The first polarisation lies at 46° from b and the last at 11° from b, 55° apart. In between, the strongest absorption falls back to 1.7 per μm, at 4.32 eV.", "Up to 11 eV, the mean ε₂, smoothed by 0.1 eV, has 5 peaks, of which the lowest in energy and the most prominent are 4.1 at 4.5 eV, 2.8 at 5.3 eV, 2.0 at 6.6 eV and 2.1 at 9.1 eV."]}, "run_times": {"this_property": ["HSE06 single point with band energies (68 atoms, 18 k-points, bands at 7 k-points): 74 s on 32 vCPUs (Intel Xeon).", "r²SCAN+rVV10 single point with independent-particle optics (68 atoms, 36 k-points, 18-point k-mesh for the optics, 260 bands, k·p interpolation between the k-points): 37 s on 16 vCPUs (Intel Xeon).", "r²SCAN+rVV10 single point with independent-particle optics (68 atoms, 36 k-points, 1 k-point for the optics, 103 empty bands): 87 s on 16 vCPUs (Intel Xeon).", "Together these used 73 vCPU-minutes."]}}